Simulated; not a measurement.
{"material": "amorphous Si₆₂N₃₈ at 2.332 g/cm³", "family": "covalent amorphous films", "design": {"base": "Si", "second": "N", "second_percent": 38, "third": null, "third_percent": 0, "fourth": null, "fourth_percent": 0, "packing": 86}, "nominal_atomic_percent": {"N": 38.0, "Si": 62.0}, "method": "One cell of this glass, which learned potentials quenched from the melt and DFT then relaxed. One cell's values scatter about the glass's. Springs hindered gas molecules from forming while it was hot, and where there is Si they also hinder any O from bonding to C or H. The density is an input. So fast a quench leaves far more dangling bonds than a real film has, and the composition may really crystallise or unmix. VASP then calculated the cells in r²SCAN+rVV10 at one k-point, without spin. A cell counts as relaxed if no force is over 0.15 eV/Å. A learned potential proposes how the ions follow a strain or a field, and directions in which it slides are pinned. That can leave one cell's modulus a fifth too high. The moduli are Voigt's averages, an upper bound. Neighbours are counted within 0.4 Å of the sum of their covalent radii but not across four-membered rings, and their means are over the atoms other than hydrogen. The mean bond length averages each kind of bond's median, and leaves out bonds to hydrogen. The formation energy is from the elements' crystals and molecules, whose runs had their own cutoff and k-meshes, with no correction. The electrons' responses are plain r²SCAN's. The spectrum is of independent electrons on a finer mesh, with the empty bands raised by HSE06's shift. The index is at 633 nm, from ε∞ in a finite field, with that spectrum's dispersion. A defect's absorption can pull a cell's index below √ε∞.", "check_against_measurements": {"summary": "Against measurements on deposited films, at their measured densities, this method's mean error, and its root-mean-square error in a change, were: Young's modulus 15% high and 31% (9 cases, and 4 with no value); index 31% high and 76% (10 cases, and 7 with no value); dielectric constant κ 4% low and 23% (13 cases, and 1 with no value). Over amorphous materials of all sorts, they were 1% high and 2% for 50 bond lengths, and 1% high and 13% for 53 coordination numbers. The index did no better than predicting no change. No formation energy or thermal conductivity was compared.", "properties": {"Young's modulus": {"bar": "missed, with an error in a change of 31%, against a bar of 22% and 143% for predicting no change", "least_change_taken_as_resolved": "37%"}, "dielectric constant κ": {"bar": "missed, with an error in a change of 23%, against a bar of 15% and 40% for predicting no change", "least_change_taken_as_resolved": "27%"}, "mean bond length": {"bar": "missed, with an error in a change of 2.7% among films, against a bar of 2% and 22% for predicting no change", "least_change_taken_as_resolved": "4%"}, "mean coordination number": {"bar": "missed, with an error in a change of 13% (15% among films), against a bar of 10% and 69% for predicting no change", "least_change_taken_as_resolved": "17%"}}, "failed": {"refractive index": "an error in a change of 76%, against a bar of 3.5% and 18% for predicting no change"}}, "atoms_in_the_cell": {"N": 38, "Si": 62}, "density_g_per_cm3": 2.332, "youngs_modulus_gpa": 154.472, "mean_coordination": 3.6, "mean_bond_length_angstrom": 2.001, "formation_energy_ev_per_atom": -0.545, "pressure_gpa": -5.653, "static_dielectric_constant": 11.085, "refractive_index": 2.906, "bulk_modulus_gpa": 85.898, "shear_modulus_gpa": 64.348, "electronic_dielectric_constant": 7.631, "hse06_gap_between_levels_at_gamma_ev": 1.214, "failures": [], "structure_from_the_learned_potential": {"cubic_cell_side_angstrom": 11.742, "positions_angstrom": {"N": [[2.965, 10.937, 5.842], [5.554, 6.29, 5.618], [6.046, 4.878, 3.09], [0.777, 6.303, 6.323], [7.797, 4.339, 7.949], [10.877, 4.899, 0.34], [5.512, 3.439, 5.389], [10.226, 4.809, 6.962], [3.22, 4.908, 6.208], [1.057, 0.496, 7.54], [7.617, 7.315, 4.052], [4.961, 3.34, 8.136], [10.388, 10.831, 8.41], [7.049, 2.338, 9.807], [0.066, 1.276, 10.059], [4.859, 0.905, 4.301], [1.115, 3.984, 4.364], [7.9, 4.891, 5.187], [6.987, 3.601, 0.626], [8.754, 4.968, 2.551], [10.371, 1.984, 7.812], [11.544, 3.949, 9.495], [3.66, 3.725, 1.891], [2.383, 2.521, 9.049], [10.216, 6.379, 4.654], [1.635, 3.307, 11.627], [0.909, 9.218, 7.259], [7.129, 2.364, 3.199], [6.58, 4.995, 9.963], [3.228, 2.026, 6.34], [0.896, 3.388, 6.984], [5.192, 5.734, 0.606], [3.241, 7.982, 6.197], [10.1, 7.821, 7.261], [7.774, 0.913, 0.504], [9.487, 2.772, 11.068], [4.421, 3.374, 10.877], [2.06, 1.1, 3.885]], "Si": [[9.032, 11.466, 11.647], [3.118, 6.516, 3.213], [1.027, 2.791, 10.084], [8.799, 10.93, 9.328], [7.505, 0.881, 2.276], [6.524, 3.689, 8.821], [9.243, 1.773, 6.463], [11.147, 3.589, 7.835], [4.815, 0.109, 9.224], [11.288, 10.542, 5.111], [1.22, 5.135, 3.0], [1.364, 10.826, 6.53], [10.159, 4.308, 10.55], [3.31, 3.046, 0.441], [4.578, 5.103, 2.135], [8.192, 5.533, 9.346], [10.573, 1.42, 11.275], [3.321, 0.793, 5.075], [3.839, 6.445, 5.535], [4.248, 3.473, 6.541], [4.086, 2.49, 9.395], [0.469, 3.999, 1.038], [10.752, 6.358, 6.321], [9.742, 0.297, 2.731], [5.764, 10.438, 7.4], [10.867, 9.463, 7.229], [8.372, 7.482, 7.785], [1.836, 0.542, 2.191], [2.248, 10.24, 0.856], [10.605, 1.007, 4.749], [7.06, 0.828, 8.939], [6.211, 9.167, 11.253], [6.2, 4.893, 4.81], [3.962, 0.699, 1.063], [7.286, 3.933, 2.328], [6.164, 1.984, 4.695], [6.722, 8.126, 2.767], [6.853, 7.522, 5.671], [11.523, 1.742, 1.791], [7.811, 2.421, 11.379], [7.214, 9.243, 8.953], [8.11, 9.173, 1.105], [5.323, 11.677, 2.893], [0.75, 2.298, 4.005], [7.13, 0.68, 6.546], [5.769, 4.453, 11.375], [2.742, 8.8, 2.69], [4.893, 9.445, 3.597], [11.245, 6.777, 3.25], [11.304, 0.634, 8.478], [6.26, 7.11, 0.701], [1.9, 2.03, 7.447], [1.499, 4.666, 5.971], [9.824, 5.864, 1.413], [4.312, 10.692, 11.243], [10.231, 10.11, 1.433], [8.48, 7.116, 11.659], [8.661, 4.091, 6.521], [1.482, 7.954, 6.153], [0.702, 8.749, 3.979], [8.682, 5.908, 4.039], [4.112, 9.552, 5.854]]}}, "structure_relaxed_by_dft": {"cubic_cell_side_angstrom": 11.742, "positions_angstrom": {"N": [[2.957, 10.946, 5.838], [5.539, 6.252, 5.603], [6.031, 4.846, 3.058], [0.789, 6.301, 6.322], [7.787, 4.382, 7.952], [10.885, 4.904, 0.348], [5.521, 3.411, 5.38], [10.221, 4.822, 6.952], [3.224, 4.905, 6.18], [1.046, 0.514, 7.522], [7.632, 7.316, 4.069], [4.966, 3.357, 8.12], [10.387, 10.853, 8.408], [7.056, 2.363, 9.801], [0.067, 1.334, 10.028], [4.85, 0.894, 4.292], [1.092, 3.985, 4.348], [7.837, 5.124, 5.285], [6.983, 3.597, 0.617], [8.752, 4.905, 2.568], [10.352, 2.01, 7.784], [11.542, 3.988, 9.476], [3.673, 3.681, 1.875], [2.39, 2.549, 9.021], [10.231, 6.357, 4.662], [1.646, 3.35, 11.596], [0.945, 9.205, 7.319], [7.121, 2.347, 3.202], [6.576, 5.007, 9.972], [3.23, 2.035, 6.324], [0.888, 3.393, 6.969], [5.158, 5.717, 0.603], [3.257, 7.983, 6.202], [10.109, 7.818, 7.284], [7.794, 0.924, 0.479], [9.494, 2.803, 11.053], [4.422, 3.359, 10.859], [2.052, 1.107, 3.873]], "Si": [[9.084, 11.478, 11.64], [3.1, 6.51, 3.205], [1.036, 2.841, 10.053], [8.806, 10.947, 9.343], [7.526, 0.863, 2.256], [6.525, 3.716, 8.816], [9.241, 1.77, 6.421], [11.142, 3.609, 7.823], [4.804, 0.125, 9.224], [11.27, 10.522, 5.159], [1.185, 5.157, 3.005], [1.351, 10.82, 6.537], [10.158, 4.341, 10.539], [3.308, 3.02, 0.423], [4.548, 5.085, 2.119], [8.211, 5.566, 9.428], [10.586, 1.459, 11.263], [3.311, 0.795, 5.065], [3.827, 6.453, 5.513], [4.245, 3.478, 6.533], [4.089, 2.497, 9.369], [0.487, 3.998, 1.034], [10.769, 6.363, 6.326], [9.761, 0.308, 2.688], [5.728, 10.458, 7.464], [10.895, 9.465, 7.258], [8.416, 7.487, 7.887], [1.851, 0.542, 2.181], [2.22, 10.25, 0.837], [10.583, 0.953, 4.729], [7.06, 0.844, 8.966], [6.216, 9.179, 11.303], [6.121, 4.851, 4.749], [3.967, 0.686, 1.073], [7.274, 3.896, 2.312], [6.164, 1.944, 4.701], [6.718, 8.146, 2.794], [7.153, 6.921, 5.738], [11.54, 1.733, 1.757], [7.821, 2.436, 11.368], [7.203, 9.256, 8.992], [8.1, 9.153, 1.143], [5.324, 11.674, 2.878], [0.709, 2.287, 4.017], [7.131, 0.713, 6.589], [5.763, 4.45, 11.372], [2.73, 8.811, 2.707], [4.874, 9.458, 3.586], [11.237, 6.799, 3.254], [11.296, 0.662, 8.461], [6.209, 7.103, 0.74], [1.897, 2.039, 7.426], [1.495, 4.666, 5.955], [9.791, 5.852, 1.404], [4.341, 10.702, 11.24], [10.236, 10.104, 1.413], [8.419, 7.081, 11.664], [8.654, 4.12, 6.55], [1.489, 7.963, 6.172], [0.686, 8.765, 4.005], [8.725, 5.936, 3.966], [4.106, 9.57, 5.859]]}}, "run_times": ["melt and quenches on learned NEPs in LAMMPS, and an anneal on PET-MAD-S 1.6, 6 runs (100 atoms): 2,491 to 5,508 s each on 4 vCPUs (AMD EPYC, Intel Xeon).", "r²SCAN+rVV10 relaxation in VASP, 6 runs (100 atoms): 340 to 1,536 s each on 16 vCPUs (AMD EPYC, Intel Xeon).", "r²SCAN response to a field in VASP, with no result: 67 s on 16 vCPUs (Intel Xeon).", "r²SCAN+rVV10 elastic constants in VASP, 6 runs (100 atoms): 961 to 1,424 s each on 16 vCPUs (AMD EPYC, Intel Xeon).", "HSE06 levels in VASP, 4 runs (100 atoms): 119 to 876 s each on 16 vCPUs (AMD EPYC).", "r²SCAN optical spectrum in VASP, 4 runs (100 atoms): 536 to 922 s each on 16 vCPUs (AMD EPYC).", "r²SCAN response to a field in VASP, 3 runs (100 atoms): 2,057 to 2,696 s each on 16 vCPUs (AMD EPYC).", "r²SCAN response to a field in VASP (again, by damped steps, as the Born charges had missed their sum rule), 3 runs (100 atoms): 2,329 to 8,436 s each on 16 vCPUs (AMD EPYC, Intel Xeon).", "r²SCAN+rVV10 force constants in VASP, 3 runs (100 atoms): 801 to 1,163 s each on 16 vCPUs (AMD EPYC)."]}